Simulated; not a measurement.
{"formula": "Ir4Si5", "space_group": "P2_1/m", "property": "surface energy and work function", "of": {"face": "(1 0 0)", "termination": "Si, with IrSi at 0.79 Å beneath it as cut"}, "method": {"name": "r²SCAN on a slab", "program": "dft", "known_error": "In our r²SCAN tests, work functions were 0.2 eV too low on average and up to 0.7 (37 faces of 16 crystals), and five elements' mean surface energies within 21% of measurement; compounds' are untested."}, "notes": ["The surface stress is rough: in our test on one face of a metal, it went from 0.8 to 1.9 N/m with the mesh and the thickness.", "The cut isn't flat, but goes round some atoms.", "The cut breaks 17.8 Ir–Si (2.41 to 2.44 Å) and 8.9 Ir–Ir (2.97 Å) bonds per nm², for the two new faces together.", "The slab is bare and stoichiometric. A learned potential (PET-OMat) chose its cut and starting positions, from which r²SCAN relaxed it. A reconstruction may have been missed, and no other thickness was tried.", "The values leave out spin–orbit coupling."], "caution": "The crystal's structure or ground state is in some doubt; see the notes after the results.", "values": {"surface_energy_J_per_m2": 2.06, "work_function_eV": 4.64, "tensile_surface_stress_averaged_over_directions_N_per_m": -0.2, "outer_atoms_move_out_from_slab_middle_A": {"Si": -0.43}}, "structure": {"cell": {"a": 5.912, "b": 3.622, "c": 12.376, "beta": 100.15}, "sites": [["Ir", "2e", 0.1043, 0.25, 0.2733], ["Ir", "2e", 0.2178, 0.25, 0.0489], ["Ir", "2e", 0.2948, 0.25, 0.7305], ["Ir", "2e", 0.2995, 0.25, 0.5008], ["Si", "2e", 0.0298, 0.25, 0.8583], ["Si", "2e", 0.4677, 0.25, 0.2246], ["Si", "2e", 0.4944, 0.25, 0.922], ["Si", "2e", 0.6438, 0.25, 0.6372], ["Si", "2e", 0.8917, 0.25, 0.4256]], "relaxed_in": "r²SCAN", "starting_structure": "a calculated one from the Materials Project", "slab": {"atoms": 36, "thickness_A": 11.6, "surface_cell": {"a": 3.62, "b": 12.38, "gamma": 90.0}}}, "ground_state": {"method": "r²SCAN", "program": "dft", "energy_above_hull_meV_per_atom": 0, "magnetic_order": "none"}, "notes_on_the_results": {"notes": ["The remaining notes are on the crystal's structure and ground state.", "Learned potentials relaxed some other structures of this formula and put them higher, and DFT didn't calculate them, so one may still be lower."]}, "run_times": {"this_property": ["The learned potential PET-OMat, first guess at the structure, which DFT may not use (18 atoms): 14 s on 4 vCPUs (AMD EPYC).", "The learned potential PET-OMat, screening and relaxations of candidate slabs, 3 runs (at most 112 atoms): from 66 s (1 face) to 7.0 min (14 faces) on 16 vCPUs (AMD EPYC), summing to 10 min.", "r²SCAN relaxation in a fixed cell, 4 runs (cell with vacuum): from 61 s (18 atoms, 70 k-points, 5 steps) to 10 min (72 atoms, 18 k-points, 6 steps) on 16 vCPUs (AMD EPYC), summing to 16 min.", "r²SCAN single point, 8 runs: from 18 s (18 atoms, 150 k-points, cell with vacuum) to 4.0 min (72 atoms, 40 k-points, cell with vacuum) on 16 vCPUs, summing to 9.1 min.", "Together these used 9.3 vCPU-hours.", "These runs were for 4 cuts of its faces together."]}}